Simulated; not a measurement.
{"formula": "K3P6N11", "space_group": "P4_132", "property": "point defect", "of": {"defect": "interstitial Cu"}, "method": {"name": "HSE06 supercell at one k-point, with the atoms held where r²SCAN left them after a search in PBEsol, and corrected for its size", "program": "VASP 6.6.1, with our DFT code for the band gap and the permittivities, and pydefect 0.10.1 for the correction", "known_error": "Twelve levels of V to Ni in five semiconductors, none an oxide or halide, lay 0.2 eV too near the valence band on average and up to 0.75."}, "notes": ["Only its likeliest places were calculated, so a lower one may have been missed. Only the nearest neighbours are listed, so longer bonds may be left out.", "The remaining notes are on the crystal's structure and ground state.", "The gap in r²SCAN is typically 20 to 30% too narrow, by our tests."], "caution": "Some of these results are doubtful; see the notes after them.", "structure": {"cell": {"a": 10.409}, "sites": [["K", "4a", 0.375, 0.375, 0.375], ["K", "8c", 0.7506, 0.7506, 0.7506], ["P", "24e", 0.0334, 0.8221, 0.5516], ["N", "8c", 0.2037, 0.2037, 0.2037], ["N", "12d", 0.125, 0.1976, 0.4476], ["N", "24e", 0.0139, 0.3556, 0.2791]], "relaxed_in": "r²SCAN", "starting_structure": "a calculated one from the Materials Project"}, "values": {"host_band_gap_eV": 5.39, "stable_charges": [1, -1], "transition_levels": [{"charges": "+1/-1", "above_valence_band_eV": 3.79, "below_conduction_band_eV": 1.6}]}, "ground_state": {"method": "r²SCAN", "program": "our DFT code", "energy_above_hull_meV_per_atom": 0, "magnetic_order": "none"}, "notes_on_the_results": {"notes": ["Charges from +3 to −1 were calculated, in a supercell of 80 atoms whose images lie 10.4 Å apart. There, at one mean-value k-point, away from Γ, VASP relaxed 13 defect structures with PBEsol, and then, with r²SCAN, the best at each charge that the defect held. A relaxation stops, often at its first step in the second functional, once it is predicted to gain under 4 meV more in the first or 8 meV in the second, and that gain is counted. One that runs out of steps may have up to 50 meV left. The size correction (after Kumagai and Oba) uses a static permittivity of 8.5.", "VASP then ran HSE06 on three of the defect's structures and on the perfect cell, with the atoms held. Those are the states that were stable in r²SCAN or might become so, with any other spin that lay lowest in PBEsol but that neither of the two could hold, and the hybrid hasn't tested any other charge. The valence-band top is the perfect cell's highest level, moved by r²SCAN's step from its k-point to the true top, and the gap of 5.4 eV is HSE06's by our DFT code.", "As the Fermi level rises through the gap, the defect's charge goes from +1 to −1. (+1/−1) lies 3.79 eV above the valence-band top and 1.60 eV below the conduction-band bottom. It takes more than one electron at once (negative U), and there the charge 0 lies 0.54 eV higher.", "Counting from the valence-band top, the study from r²SCAN's energies, in the same gap, has (+1/−1) at 3.69 eV.", "At a charge of +1, it has 2 N at 1.81 Å, and 2 K atoms have moved 0.7 Å away from it. At a charge of −1, it has 2 N at 1.84 to 2.09 Å and 1 P at 2.07 Å, and one P atom has moved 0.9 Å towards it.", "Where Cu has a partly filled d or f shell, its levels are less sure, since its structures and spins come from semilocal functionals, and a hybrid too can misplace such a shell. At a charge of −1, besides the usual starting structures, one of the structures began with this Cu in the void that it takes at a charge of +1, and one in another void that was used for the positive charges. In r²SCAN the best structure at −1 came from such a starting structure. Each new best structure was then relaxed at the charges beside its own too, and gave nothing clearly lower there. At −1, r²SCAN relaxed more than one structure, and the first was kept unless another lay over 0.05 eV lower, both with and without the size correction.", "HSE06 often makes so wide a gap too narrow, by a few tenths of an eV or, in the widest, by over 2 eV, so levels may lie further from one edge or both than is given, and one just inside the true gap may be missed."]}, "run_times": {"this_property": ["Our DFT code, r²SCAN single point (80 atoms, 3×3×3 k-mesh): 14 s on 16 vCPUs (Intel Xeon).", "Our DFT code, HSE06 single point (80 atoms, 4 k-points): 1.7 min on 32 vCPUs (Intel Xeon).", "Our DFT code, r²SCAN single point with band energies (80 atoms, 3×3×3 k-mesh, bands at 4 k-points): 13 s on 16 vCPUs (AMD EPYC).", "Our DFT code, r²SCAN DFPT Γ-point phonons, permittivity and Born charges with their ground state (80 atoms, 3×3×3 k-mesh, further k-points of its own for the field's response): 4.7 min on 16 vCPUs (AMD EPYC).", "pydefect, finite-size charge corrections, 15 runs: 2 to 4 s each on 4 vCPUs, summing to 38 s.", "Its runs, timed or not, include those on the perfect crystal, and the semilocal search for the defect's structures."]}}